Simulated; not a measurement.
{"formula": "(ClF2)(AsF6)", "space_group": "C2/c", "property": "relaxed structure and formation energy", "method": {"name": "r²SCAN+rVV10", "program": "dft", "known_error": "On crystals of molecules or chains in our tests, it missed measured formation enthalpies by 0.07 eV per atom and volumes by 3% on average; but in 131 F-rich crystals, r²SCAN+rVV10, mostly without a U, made every volume smaller than the measured one, by 6% on average. Its competing phases and elements may have used any of our builds. Put on one zero, their energies agreed within 0.13 meV per atom in nine of ten, but about one magnetic run in fifty ended in another state."}, "notes": ["A learned potential took the relaxation's first steps, and DFT finished it. No distortion of lower symmetry was looked for, except any that an order of spins or orbitals brings, so the crystal may be unstable against one.", "The hull is built from a list of measured and predicted phases of these elements, in the same method. Most of those were relaxed by a learned potential and then loosely by DFT, which in a few left the potential's cell as it was.", "The cohesive energy is relative to free atoms, and not to free molecules.", "A label such as F1 counts that element's sites, in the structure's order.", "The formation energy is relative to grey As, Cl₂ molecules and F₂ molecules.", "In a crystal of molecules, the gap in r²SCAN+rVV10 was typically 35 to 45% narrower than by G₀W₀ in our tests."], "structure": {"cell": {"a": 8.063, "b": 7.701, "c": 9.719, "beta": 113.72}, "sites": [["As", "4a", 0, 0, 0], ["Cl", "4e", 0, 0.3474, 0.25], ["F", "8f", 0.0783, 0.1616, 0.6325], ["F", "8f", 0.071, 0.4858, 0.1658], ["F", "8f", 0.1178, 0.1573, 0.1398], ["F", "8f", 0.19, 0.025, 0.4618]], "relaxed_in": "r²SCAN+rVV10", "before_relaxation": {"source": "a calculated one from the Materials Project", "space_group": "C2/c", "cell": {"a": 8.14, "b": 7.792, "c": 9.958, "beta": 113.78}, "sites": [["As", "4a", 0, 0, 0], ["Cl", "4e", 0, 0.336, 0.25], ["F", "8f", 0.0676, 0.1724, 0.6185], ["F", "8f", 0.0728, 0.4724, 0.1687], ["F", "8f", 0.1162, 0.142, 0.1494], ["F", "8f", 0.1934, 0.0205, 0.4686]]}}, "values": {"formation_energy_eV_per_atom": -1.695, "energy_above_hull_meV_per_atom": 0, "cohesive_energy_eV_per_atom": 2.84, "band_gap_eV": 4.07, "gap_is_direct": false, "least_direct_gap_eV": 4.13, "density_g_per_cm3": 3.15, "volume_Å3_per_atom": 13.81, "magnetic_order": "none", "dimensions_of_bonding": 0, "is_polar": false, "nearest_neighbours_Å": {"Cl–F": 1.58, "As–F": 1.72}, "neighbours": {"As": "6 F (2 at 1.72, 2 at 1.73 and 2 at 1.78 Å) [AsF₆ octahedron]", "Cl": "2 F at 1.58 Å (95° apart)", "F1": "1 As at 1.72 Å", "F2": "1 Cl at 1.58 Å", "F3": "1 As at 1.78 Å", "F4": "1 As at 1.73 Å"}, "lowest_mixture_of_other_formulas": [{"formula": "AsF5", "space_group": "P6_3/mmc", "share_of_atoms": 0.6, "formation_energy_eV_per_atom": -2.247, "structure_is_from": "the Materials Project"}, {"formula": "ClF3", "space_group": "Pnma", "share_of_atoms": 0.4, "formation_energy_eV_per_atom": -0.734, "structure_is_from": "the Materials Project"}], "energy_above_that_mixture_meV_per_atom": -53}, "measured": ["Measured on ClF2AsF6 (monoclinic): density 2.874 g/cm³ (single crystal, X-ray density, single-crystal X-ray diffraction)."], "notes_on_the_results": {"notes": ["The strongest bonds, judged by their lengths, form separate AsF₆ and ClF₂ groups, and the shortest contact between those is Cl–F at 2.24 Å.", "Another structure of this formula, one built by analogy with a form of SbClF₈, in space group P-1, lies 1 meV per atom below the crystal, which counts as a tie, and its volume is about 3% smaller.", "No moments survive from a start with parallel spins.", "The band gap is indirect, from a point near k = (0, 0.3, 0) to a point near k = (0.54, 0, −0.75). The least direct gap lies at Γ. Here k is in the reciprocal axes of the conventional cell."]}, "run_times": {"relaxation_and_ground_state": ["r²SCAN+rVV10 single point (20 atoms, 30 k-points, spin-polarised): 8 s on 16 vCPUs (AMD EPYC).", "r²SCAN+rVV10 relaxation, 2 runs (20 atoms): 10 s (144 k-points, 2 steps) and 14 s (30 k-points, 10 steps) on 16 vCPUs (AMD EPYC).", "r²SCAN+rVV10 single point with band energies, 3 runs (20 atoms, 36 k-points): from 6 s (bands at 15 k-points) to 11 s (bands at 106 k-points) on 16 vCPUs (AMD EPYC), summing to 25 s.", "Together these used 15 vCPU-minutes."]}}